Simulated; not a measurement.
{"formula": "ZnSb2O6", "space_group": "P4_2/mnm", "property": "point defect", "of": {"defect": "Li on Zn's site"}, "method": {"name": "r²SCAN supercell at one k-point, searched from several starting structures in PBEsol, corrected for its size, and set against HSE06's band edges", "program": "VASP 6.6.1, with our DFT code for the band edges and the permittivity, and pydefect 0.10.1 for the correction", "known_error": "Twenty-four acceptors' levels were 0.26 eV from measured ones on average, and mostly too deep, and localised holes were up to 0.8 eV too deep; formation energies were 0.5 eV off for Schottky and Frenkel pairs, nearly all in halides, and a like calculation of neutral oxygen vacancies was 0.8 eV off."}, "notes": ["Charges from +1 to −1 were calculated, in a supercell of 90 atoms whose images lie 10.4 Å apart. There, at one mean-value k-point, away from Γ, VASP relaxed eight defect structures with PBEsol, and then, with r²SCAN, the best at each charge that the defect held. A relaxation stops, often at its first step in the second functional, once it is predicted to gain under 4 meV more in the first or 8 meV in the second, and that gain is counted. One that runs out of steps may have up to 50 meV left. The size correction (after Kumagai and Oba) uses a static permittivity of 10.0 to 12.6 by axis.", "The remaining notes are on the crystal's structure and ground state.", "The gap of an oxide of Zn, Cd, In or tetravalent Sn in r²SCAN is often half the real one."], "caution": "Some of these results are doubtful; see the notes after them.", "values": {"host_band_gap_eV": 2.77, "stable_charges": [0, -1], "further_charges_may_be_stable": true, "transition_levels": [{"charges": "0/-1", "above_valence_band_eV": 0.57, "below_conduction_band_eV": 2.19, "kind": "hole localised at the defect"}], "formation_energy_with_fermi_level_at_valence_band_top_eV": {"0": 2.18, "-1": 2.75}, "formation_energy_with_fermi_level_in_mid_gap_eV": 1.37, "growth_for_these_energies": {"favours_the_defect": "most", "chemical_potentials_from_elements_at_0_K_eV": {"Li": -3.41, "Zn": -2.73}, "in_equilibrium_with": ["O₂ gas at 1000 K and 1 bar", "solid LiSb₃O₈ from the Materials Project", "solid LiSbO₃ from the Materials Project"]}, "unpaired_electrons": {"0": 1, "-1": 0}, "capture_of_a_carrier": {"charge_before": 0, "captures": "electron", "zero_phonon_line_eV": 2.19, "relaxation_energy_eV": 0.88, "mean_phonon_energy_meV": 63, "huang_rhys_factor": 14.0, "classical_barrier_to_nonradiative_capture_eV": 0.48, "emission_peak_if_radiative_eV": 1.31, "emission_width_at_300_K_eV": 0.61}}, "structure": {"cell": {"a": 4.682, "c": 9.294}, "sites": [["Zn", "2a", 0, 0, 0], ["Sb", "4e", 0, 0, 0.3322], ["O", "4f", 0.3111, 0.3111, 0], ["O", "8j", 0.3007, 0.3007, 0.3267]], "relaxed_in": "r²SCAN", "starting_structure": "a measured one from the Crystallography Open Database"}, "ground_state": {"method": "r²SCAN", "program": "our DFT code", "energy_above_hull_meV_per_atom": 0, "magnetic_order": "none"}, "notes_on_the_results": {"notes": ["Aligned by the mean electrostatic potential, HSE06's valence-band top lies 0.93 eV below r²SCAN's, and its conduction-band bottom 0.28 eV above r²SCAN's, whose gap is 1.56 eV with the supercell's settings. These values leave out spin–orbit coupling, which hardly changes the ground state's gap. Unless it is said below, a deep level stays put while those edges move, so its depth changes by that edge's shift.", "At the level (0/−1) the hole is localised on a single O (one with 1 Li and 2 Sb neighbours). Its energy is taken from the orbital that it empties, in the distorted cell with that orbital filled, since r²SCAN would spread it out, and moves with the valence-band top from r²SCAN to HSE06. It isn't known whether the defect can turn positive, since no starting structure put a second hole into the first one's distortion.", "At a charge of −1, it has 6 O at 2.05 to 2.09 Å, where Zn had 6 O at 2.07 Å. At a charge of 0 the defect has the localised hole. 73% of its orbital is on one O. The O's 2 bonds to Sb, of 1.98 Å, lengthen by 0.11 Å, and its bond to Li, of 2.05 Å, lengthens by 0.08 Å.", "At a charge of 0 the defect can capture an electron from the conduction-band bottom, which frees 2.19 eV. The atoms then move, by 1.7 amu^½ Å in mass-weighted distance, and give 0.88 eV to phonons, so the emission peaks at 1.31 eV. Of that relaxation, 0.27 eV is the correction for the cell's size, mostly for the ions' polarisation beyond it. The motion and its forces are only those within the cell. By the forces that set off that motion, the phonons' mean energy is 63 meV, and so the Huang–Rhys factor is 14. That makes the band 0.56 eV wide at half its height in the cold, and 0.61 eV at 300 K. The two states' parabolas cross 0.48 eV up, which is the classical barrier to capture without light. Any error in HSE06's gap passes into these energies. Stiff modes rule the phonons' mean energy, so the Huang–Rhys factor is a lower bound. In our tests in GaN, this method's emission peaks were 0.15 to 0.9 eV too low.", "By this method a hole also traps itself in the perfect crystal, by 0.23 eV, so no more than the rest of its depth binds it to the defect.", "O₂ is taken as no richer than at 1000 K and 1 bar, and all else is at 0 K. With the Fermi level less than 0.01 eV below the conduction-band bottom its energy is below zero, so it would form until it had pushed the Fermi level back.", "Only the nearest neighbours are listed, so longer bonds may be left out. HSE06 often makes so wide a gap too narrow, by a few tenths of an eV or, in the widest, by over 2 eV, so levels may lie further from one edge or both than is given, and one just inside the true gap may be missed. The edges' error also passes into the formation energies of charged states, and of those with a shallow or localised carrier."]}, "run_times": {"this_property": ["Our DFT code, r²SCAN single point (18 atoms, 75 k-points): 7 s on 4 vCPUs (Intel Xeon 6975P-C).", "Our DFT code, HSE06 single point with band energies (18 atoms, 75 k-points, bands at 2 k-points): 68 s on 16 vCPUs (AMD EPYC).", "Our DFT code, r²SCAN single point with band energies (18 atoms, 108 k-points, bands at 4 k-points): 11 s on 4 vCPUs (Intel Xeon Platinum 8488C).", "Our DFT code, r²SCAN DFPT Γ-point phonons, permittivity and Born charges with their ground state (18 atoms, 64 k-points, further k-points of its own for the field's response): 2.4 min on 4 vCPUs (AMD EPYC).", "pydefect, finite-size charge corrections, 11 runs: 2 to 4 s each on 4 vCPUs (AMD EPYC), summing to 30 s.", "Its runs, timed or not, include those on the perfect crystal, and any on an element, but not those behind its hull of competing phases."]}}